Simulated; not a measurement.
{"formula": "HgH", "space_group": "Fddd", "property": "Bader charges", "method": {"name": "r²SCAN+rVV10, with Bader's analysis of the density", "program": "our DFT code", "known_error": "In our tests on over 100 crystals, our DFT code's and VASP's mean charges of an element differed by 0.01 e in the median, and by about 0.3 e at most, in perchlorates, where our DFT code's match a calculation with all the electrons."}, "notes": ["A Bader charge is not an oxidation state: in a salt it's usually smaller, and in an alloy it also counts how the atoms share the space.", "Our own script averages the atoms' charges, and gives any maximum of the density on a bond between two like atoms of a non-metal or metalloid to those atoms.", "Electrons between the atoms, as in an electride, count as an atom's unless the density has a maximum there.", "The values leave out spin–orbit coupling."], "structure": {"origin_choice": 2, "cell": {"a": 3.23, "b": 5.739, "c": 34.9}, "sites": [["Hg", "16g", 0.125, 0.125, 0.2912], ["H", "16e", 0.5094, 0.125, 0.125]], "relaxed_in": "r²SCAN+rVV10", "starting_structure": "a calculated one from the Alexandria database"}, "values": {"mean_charges_e": {"Hg": 0.01, "H": -0.01}, "mean_basin_volumes_Å3": {"Hg": 30.8, "H": 9.7}}, "ground_state": {"method": "r²SCAN+rVV10", "program": "our DFT code", "energy_above_hull_meV_per_atom": 91, "magnetic_order": "none"}, "run_times": {"this_property": ["Our DFT code, r²SCAN+rVV10 single point with Bader charges (8 atoms, 675 k-points): 9 s on 16 vCPUs (Intel Xeon)."]}}